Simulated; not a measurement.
{"formula": "AlCrSe3", "space_group": "Cmc2_1", "property": "band gap and magnetic moments under pressure", "method": {"name": "r²SCAN+rVV10, from cells of slightly less and more volume with the shape and atoms relaxed, at 0 K", "program": "dft", "known_error": "In our tests of r²SCAN on nine mostly stiff crystals without moments, the gap's dE/d ln V was on average 1.0 eV from the measured one and its dE/dP 7 meV per GPa, though a soft crystal's error per GPa can be many times that, and those tests say nothing of a magnet's slopes."}, "notes": ["Its molecules, chains or layers are only weakly bound to one another, so the modulus, and any slope per GPa, is rough.", "The remaining notes are on the crystal's structure and ground state.", "Without a U, the gap in r²SCAN+rVV10 of a compound with moments on an open d shell can be several times too narrow.", "r²SCAN+rVV10 can choose the wrong magnetic order, or give one to a crystal that really has none."], "caution": "The crystal's structure or ground state is in some doubt; see the notes after the results.", "values": {"gap_slope_with_pressure_meV_per_GPa": -85.1, "gap_slope_with_log_volume_eV": 2.89, "least_direct_gap_slope_with_log_volume_eV": 3.06, "log_moment_slope_with_log_volume": 0.22, "hydrostatic_bulk_modulus_GPa": 33.9}, "structure": {"cell": {"a": 3.771, "b": 19.368, "c": 6.14}, "sites": [["Al", "4a", 0, 0.1205, 0], ["Cr", "4a", 0, 0.329, 0.0694], ["Se", "4a", 0, 0.1082, 0.38], ["Se", "4a", 0, 0.2272, 0.7981], ["Se", "4a", 0, 0.4337, 0.3329]], "relaxed_in": "r²SCAN+rVV10", "starting_structure": "a calculated one, made by putting other elements into a structure from the Materials Project or the Crystallography Open Database and relaxing it with the learned potential PET-OMat"}, "ground_state": {"method": "r²SCAN+rVV10", "program": "dft", "energy_above_hull_meV_per_atom": 18, "band_gap_eV": 0.84, "magnetic_order": "ferromagnetic", "kind_of_order_is_decided_in_this_method": false}, "notes_on_the_results": {"notes": ["With 2% less and more volume (steps of 0.02 in ln V), and the shape and atoms relaxed, in the same magnetic order, the pressure changes by +0.77 and −0.59 GPa, which is a bulk modulus of 33.9 GPa. Each 1% of volume changes a by 0.14%, b by 0.70% and c by 0.15%.", "The r²SCAN+rVV10 gap changes by −58 meV when squeezed and by +57 meV when stretched, so dE/d ln V is 2.89 eV and dE/dP is −85.1 meV per GPa.", "The least direct gap changes by −60 meV when squeezed and by +62 meV when stretched, so its dE/d ln V is 3.06 eV and its dE/dP is −90.2 meV per GPa.", "The integral of the spin density's size, which is 0.73 μB per atom, changes by −0.47% when squeezed and by +0.41% when stretched, so d ln m/d ln V is 0.22. The net moment doesn't change.", "The remaining notes are on the crystal's structure and ground state.", "The crystal lies 18 meV per atom above another structure of this formula, one built by analogy with a form of GaCrSe₃, in space group Pnma.", "The magnetic order is undecided, since the lowest states are too close to rank with confidence.", "The gap depends on the order: in r²SCAN+rVV10 and on the same k-points, another state, with opposed spins and no net moment, has a gap that is 0.36 eV wider."]}, "run_times": {"this_property": ["r²SCAN+rVV10 relaxation in a fixed cell, 8 runs (10 atoms, 200 k-points, spin-polarised): from 13 s (1 step) to 71 s (5 steps) on 16 vCPUs, summing to 5.4 min.", "r²SCAN+rVV10 single point with band energies, 3 runs (10 atoms, 200 k-points, spin-polarised): from 20 s (bands at 67 k-points) to 34 s (bands at 66 k-points) on 16 vCPUs, summing to 86 s.", "Together these used 1.8 vCPU-hours."]}}